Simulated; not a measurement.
{"formula": "Fe2NiPd9", "space_group": "P4/mmm", "property": "relaxed structure and formation energy", "method": {"name": "r²SCAN", "program": "dft", "known_error": "On magnetic metals in our tests, it missed measured formation enthalpies by 0.08 eV per atom and volumes by 2% on average. Its competing phases and elements may have used any of our builds. Put on one zero, their energies agreed within 0.13 meV per atom in nine of ten, but about one magnetic run in fifty ended in another state."}, "notes": ["A learned potential took the relaxation's first steps, and DFT finished it. No distortion of lower symmetry was looked for, except any that an order of spins or orbitals brings, so the crystal may be unstable against one.", "The hull is built from a list of measured and predicted phases of these elements, in the same method. Most of those were relaxed by a learned potential and then loosely by DFT, which in a few left the potential's cell as it was.", "In our tests the cohesive energies of 22 transition metals missed by 0.4 eV per atom on average, and a compound carries its elements' errors in proportion.", "The states at the Fermi level are averaged over about 0.1 eV.", "A label such as Pd1 counts that element's sites, in the structure's order.", "The formation energy is relative to ferromagnetic bcc Fe, ferromagnetic fcc Ni and fcc Pd (ferromagnetic in r²SCAN, unlike the real metal; the moments lower that metal by about 10 meV per Pd atom).", "Our list of phases has no other structure of this formula, so none was compared.", "r²SCAN puts the magnetic metals Cr, Fe and Co too low in energy beside many of their compounds, so one that has been made can seem unstable, most of all where that element is among its competing phases. In our tests, the formation energies of CoSb, Co₂P, Zr₂Co, HfCo₂, FeGe, FeSi and Cr₃Si lay about 0.1 to 0.2 eV per atom above measured ones, but those of Pt's alloys with Cr or Fe (CrPt₃, FePt, FePt₃ and Fe₃Pt) lay about as far below.", "r²SCAN can give a metal moments that are too large, or that the real one lacks, and can choose the wrong order."], "structure": {"cell": {"a": 3.856, "c": 11.516}, "sites": [["Fe", "2g", 0, 0, 0.3296], ["Ni", "1a", 0, 0, 0], ["Pd", "1c", 0.5, 0.5, 0], ["Pd", "2e", 0, 0.5, 0.5], ["Pd", "2h", 0.5, 0.5, 0.3334], ["Pd", "4i", 0, 0.5, 0.1671]], "relaxed_in": "r²SCAN", "before_relaxation": {"source": "a calculated one from the Alexandria database", "space_group": "P4/mmm", "cell": {"a": 3.892, "c": 11.621}, "sites": [["Fe", "2g", 0, 0, 0.3296], ["Ni", "1a", 0, 0, 0], ["Pd", "1c", 0.5, 0.5, 0], ["Pd", "2e", 0, 0.5, 0.5], ["Pd", "2h", 0.5, 0.5, 0.3335], ["Pd", "4i", 0, 0.5, 0.1672]]}}, "values": {"formation_energy_eV_per_atom": -0.098, "energy_above_hull_meV_per_atom": 38, "cohesive_energy_eV_per_atom": 4.34, "band_gap_eV": 0.0, "states_at_fermi_level_per_eV_per_atom": 0.77, "unenhanced_sommerfeld_coefficient_mJ_per_K2_per_mol_of_atoms": 1.81, "density_g_per_cm3": 10.94, "volume_Å3_per_atom": 14.27, "magnetic_order": "ferromagnetic", "kind_of_order_is_decided_in_this_method": true, "net_moment_μB_per_formula_unit": 10.81, "dimensions_of_bonding": 3, "is_polar": false, "nearest_neighbours_Å": {"Fe–Pd": 2.69, "Ni–Pd": 2.72, "Pd–Pd": 2.72}, "neighbours": {"Fe": "12 Pd (4 at 2.69, 4 at 2.73 and 4 at 2.75 Å) [cuboctahedron]", "Ni": "12 Pd (8 at 2.72 and 4 at 2.73 Å) [cuboctahedron]", "Pd1": "8 Pd at 2.72 Å and 4 Ni at 2.73 Å [cuboctahedron]", "Pd2": "8 Pd (4 at 2.72 and 4 at 2.73 Å) and 4 Fe at 2.75 Å [cuboctahedron]", "Pd3": "8 Pd at 2.72 Å and 4 Fe at 2.73 Å [cuboctahedron]", "Pd4": "2 Fe at 2.69 Å, 8 Pd (4 at 2.72 and 4 at 2.73 Å) and 2 Ni at 2.72 Å [cuboctahedron]"}, "shortest_distances_of_other_pairs_Å": {"Fe–Ni": 3.8, "Fe–Fe": 3.86, "Ni–Ni": 3.86}, "lowest_mixture_of_other_formulas": [{"formula": "FePd5", "space_group": "Cmmm", "share_of_atoms": 0.5, "formation_energy_eV_per_atom": -0.135, "structure_is_from": "Alexandria"}, {"formula": "FeNiPd4", "space_group": "Cmmm", "share_of_atoms": 0.5, "formation_energy_eV_per_atom": -0.137, "structure_is_by_analogy": true}], "energy_above_that_mixture_meV_per_atom": 38}, "run_times": {"relaxation_and_ground_state": ["The learned potential PET-OMat, first guess at the structure, which DFT may not use (12 atoms): 9 s on 4 vCPUs (AMD EPYC).", "r²SCAN single point, 4 runs (12 atoms): from 12 s (256 k-points, light settings) to 66 s (256 k-points, spin-polarised, light settings) on 4 vCPUs (AMD EPYC), summing to 1.9 min.", "r²SCAN single point, 11 runs (spin-polarised): from 18 s (24 atoms, 128 k-points, light settings) to 1.9 min (48 atoms, 64 k-points, light settings) on 16 vCPUs (AMD EPYC), summing to 7.2 min.", "r²SCAN relaxation, 2 runs (spin-polarised): 25 s (12 atoms, 256 k-points, 5 steps) and 42 s (24 atoms, 128 k-points, 4 steps) on 16 vCPUs (AMD EPYC).", "r²SCAN single point (12 atoms, 256 k-points, spin-polarised, light settings): 71 s on 4 vCPUs (AMD EPYC).", "r²SCAN single point, 2 runs (24 atoms, 128 k-points, spin-polarised, light settings): 27 to 51 s each on 16 vCPUs.", "r²SCAN single point, 2 runs (24 atoms, 324 k-points, spin-polarised): 30 to 33 min each on 32 vCPUs (Intel Xeon).", "r²SCAN relaxation (24 atoms, 128 k-points, spin-polarised, 5 steps): 17 min on 32 vCPUs (AMD EPYC).", "r²SCAN single point with band energies (12 atoms, 486 k-points, bands at 126 k-points, spin-polarised): 60 s on 16 vCPUs (AMD EPYC).", "Together these used 46 vCPU-hours."]}}